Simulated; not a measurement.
{"formula": "ZrSnTe", "space_group": "P4/nmm", "property": "relaxed structure and formation energy", "method": {"name": "r²SCAN", "program": "dft", "known_error": "On compounds other than oxides and halides in our tests, it missed measured formation enthalpies by 0.06 eV per atom and volumes by 1.6% on average. Its competing phases and elements may have used any of our builds. Put on one zero, their energies agreed within 0.13 meV per atom in nine of ten, but about one magnetic run in fifty ended in another state."}, "notes": ["A learned potential took the relaxation's first steps, and DFT finished it. No distortion of lower symmetry was looked for, except any that an order of spins or orbitals brings, so the crystal may be unstable against one.", "The values with spin–orbit coupling rest on a further run, with no atom moved. All the others leave it out.", "The hull is built from a list of measured and predicted phases of these elements, in the same method. Most of those were relaxed by a learned potential and then loosely by DFT, which in a few left the potential's cell as it was.", "In our tests the cohesive energies of 22 transition metals missed by 0.4 eV per atom on average, and a compound carries its elements' errors in proportion.", "The states at the Fermi level are averaged over about 0.1 eV.", "Our list of phases has no other structure of this formula, so none was compared."], "structure": {"origin_choice": 2, "cell": {"a": 4.095, "c": 8.785}, "sites": [["Zr", "2c", 0.25, 0.25, 0.2635], ["Sn", "2a", 0.75, 0.25, 0], ["Te", "2c", 0.25, 0.25, 0.6198]], "relaxed_in": "r²SCAN", "before_relaxation": {"source": "a calculated one from the Materials Project", "space_group": "P4/nmm", "origin_choice": 2, "cell": {"a": 4.097, "c": 8.786}, "sites": [["Zr", "2c", 0.25, 0.25, 0.2636], ["Sn", "2a", 0.75, 0.25, 0], ["Te", "2c", 0.25, 0.25, 0.6194]]}}, "values": {"formation_energy_eV_per_atom": -0.781, "energy_above_hull_meV_per_atom": 0, "cohesive_energy_eV_per_atom": 4.52, "band_gap_eV": 0.0, "states_at_fermi_level_per_eV_per_atom": 0.22, "unenhanced_sommerfeld_coefficient_mJ_per_K2_per_mol_of_atoms": 0.52, "density_g_per_cm3": 7.61, "volume_Å3_per_atom": 24.55, "magnetic_order": "none", "formation_energy_with_spin_orbit_eV_per_atom": -0.777, "band_gap_with_spin_orbit_eV": 0.0, "states_at_fermi_level_with_spin_orbit_per_eV_per_atom": 0.22, "dimensions_of_bonding": 3, "is_polar": false, "nearest_neighbours_Å": {"Sn–Sn": 2.9, "Zr–Te": 3.07}, "neighbours": {"Zr": "5 Te (4 at 3.07 and 1 at 3.13 Å) and 4 Sn at 3.09 Å", "Sn": "4 Sn at 2.90 Å and 4 Zr at 3.09 Å", "Te": "5 Zr (4 at 3.07 and 1 at 3.13 Å) [TeZr₅ square pyramid]"}, "lowest_mixture_of_other_formulas": [{"formula": "ZrSn2", "space_group": "Fddd", "share_of_atoms": 0.5, "formation_energy_eV_per_atom": -0.434, "structure_is_from": "the Materials Project"}, {"formula": "ZrTe2", "space_group": "P-3m1", "share_of_atoms": 0.5, "formation_energy_eV_per_atom": -1.065, "structure_is_from": "the Materials Project"}], "energy_above_that_mixture_meV_per_atom": -31}, "measured": ["Measured: density 7.826 g/cm³ (tetragonal, calculated from X-ray cell)."], "notes_on_the_results": {"notes": ["Through its 5 Te, Zr shares edges with 8 Zr, and corners with 4 Zr (Zr–Te–Zr 141°). That count leaves out Sn.", "The formation energy is relative to ω-Zr (lower in r²SCAN than its usual form), grey Sn and trigonal Te.", "The relaxed crystal is itself among the listed phases, one from the Materials Project, and the Materials Project or the COD lists a sample in its space group.", "No lower state came from starting with parallel spins.", "It has no gap, as the valence and conduction bands overlap, by at least 0.23 eV.", "With spin–orbit coupling it has no gap, as the valence and conduction bands overlap by at least 0.23 eV. Without it there is none, as they overlap by at least 0.23 eV. The two overlaps come from different k-points, so a change in them needn't all be the coupling's."]}, "run_times": {"relaxation_and_ground_state": ["r²SCAN single point, 6 runs (6 atoms): from 5 s (512 k-points) to 15 s (576 k-points) on 4 vCPUs (AMD EPYC), summing to 50 s.", "r²SCAN relaxation, 2 runs (6 atoms, 5 steps): 7 s (128 k-points) and 18 s (294 k-points) on 4 vCPUs (AMD EPYC).", "r²SCAN single point with band energies, 3 runs (6 atoms, 294 k-points): from 7 s (bands at 160 k-points) to 9 s (bands at 28 k-points) on 4 vCPUs (AMD EPYC), summing to 23 s.", "r²SCAN single point with band energies (6 atoms, 294 k-points, bands at 457 k-points): 8 s on 16 vCPUs (AMD EPYC).", "r²SCAN single point with density of states (6 atoms, 128 k-points, 1,024-point k-mesh for the density of states): 8 s on 4 vCPUs (AMD EPYC).", "r²SCAN+SOC single point with density of states (6 atoms, 128 k-points, 1,024-point k-mesh for the density of states): 22 s on 16 vCPUs (AMD EPYC).", "r²SCAN+SOC single point with band energies (6 atoms, 128 k-points, bands at 14 k-points): 16 s on 4 vCPUs (AMD EPYC).", "Together these used 16 vCPU-minutes."]}}